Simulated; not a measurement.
{"formula": "Ba6ZnMn2Cl6F12", "space_group": "P-3", "property": "effective masses", "method": {"name": "r²SCAN+U without spin–orbit coupling or phonons, as the bare bands' conductivity masses, averaged over each edge's carriers at 300 K", "program": "The DFT code and BoltzTraP2 26.3.1"}, "notes": ["A carrier's mass is the harmonic mean over directions.", "The distance to the next band is the least at one k-point, among the states within 0.1 eV of the edge.", "A density-of-states mass is that of one band with both spins which would hold as many carriers.", "Spin–orbit coupling splits a degenerate valence top, and can make the holes' density-of-states mass lighter.", "The moments are held in their order, which a real crystal may have lost at 300 K. Another order, even of nearly the same energy, can halve or double a heavy mass.", "Values are capped at 50 mₑ. A heavier mass is only rough, and the interpolation's noise can make it far too light.", "These masses can depend strongly on the U, and with the same U two codes differed by a quarter in one of our tests. Real carriers in such a crystal may hop as small polarons, which are left out.", "The remaining notes are on the crystal's structure and ground state.", "In our tests on five chlorides and bromides, the gap in r²SCAN with a U was up to 1.5 eV too narrow. We have tested no fluoride, whose gap may be several eV too narrow.", "r²SCAN+U can choose the wrong magnetic order, or give one to a crystal that really has none."], "caution": "Some of these results are doubtful; see the notes after them.", "values": {"electron_mass_mₑ": 1.0, "electron_masses_by_direction_mₑ": {"in the ab plane": 1.1, "along c": 0.91}, "electron_density_of_states_mass_mₑ": 0.6, "effective_density_of_conduction_states_at_300_K_per_cm3": 1.2e+19, "conduction_bottom_at": "Γ", "distance_to_the_next_conduction_band_of_its_spin_eV": 1.42, "distance_to_the_conduction_bottom_of_the_other_spin_eV": 0.09, "hole_mass_mₑ": 23, "hole_masses_by_direction_mₑ": {"in the ab plane": "over 50", "along c": 8.6}, "hole_density_of_states_mass_mₑ": 13, "effective_density_of_valence_states_at_300_K_per_cm3": 1.1e+21, "valence_top_at": "Γ", "distance_to_the_next_valence_band_of_its_spin_eV": 0.0, "distance_to_the_valence_top_of_the_other_spin_eV": 1.09}, "structure": {"cell": {"a": 10.085, "c": 5.862}, "sites": [["Ba", "6g", 0.0918, 0.4037, 0.2522], ["Zn", "1a", 0, 0, 0], ["Mn", "2d", "1/3", "2/3", 0.7523], ["Cl", "6g", 0.0499, 0.225, 0.7651], ["F", "6g", 0.1604, 0.6398, 0.9873], ["F", "6g", 0.1614, 0.6439, 0.5144]], "relaxed_in": "r²SCAN+U (U = 1.7 eV on Mn)", "starting_structure": "a calculated one from the Materials Project"}, "ground_state": {"method": "r²SCAN+U", "program": "dft", "energy_above_hull_meV_per_atom": 0, "magnetic_order": "ferromagnetic", "kind_of_order_is_decided_in_this_method": false}, "notes_on_the_results": {"notes": ["Holes, whose edge lies at Γ: 130 mₑ in the ab plane and 8.55 along c, with a harmonic mean of 22.7. Their density-of-states mass, that of one band with both spins which would hold as many carriers as all their valleys do, is 12.8 mₑ. Two bands of one spin meet at the edge, to within 5 meV. The other spin's edge lies about 1.09 eV lower.", "The remaining notes are on the crystal's structure and ground state.", "The magnetic order is undecided, since the lowest states are too close to rank with confidence.", "The gap depends on the order: in r²SCAN+U and on the same k-points, another state, with opposed spins and no net moment, has a gap that is 0.08 eV wider."], "on_the_method": {"known_error": "We have no test on magnets or on bands as narrow as its holes', whose masses depend strongly on the functional and the U, and whose real carriers often hop as small polarons."}}, "run_times": {"this_property": ["r²SCAN+U single point with band energies, 5 runs (27 atoms, 112 k-points, spin-polarised): from 59 s (bands at 41 k-points) to 2.4 min (bands at 320 k-points) on 16 vCPUs, summing to 7.3 min.", "BoltzTraP2, band interpolation and Boltzmann transport (27 atoms, 6 bands, 106 irreducible k-points): 3 s on 4 vCPUs (AMD EPYC).", "Together these used 2.0 vCPU-hours."]}}